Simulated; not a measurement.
{"formula": "Cr2SeS3", "space_group": "P3m1", "property": "phonon spectrum", "method": {"name": "harmonic phonons by finite displacements in r²SCAN+rVV10", "program": "The DFT code for the forces and phonopy 4.13 for the interpolation, with our own scripts for the force constants and sums", "known_error": "In our tests of r²SCAN on magnetic insulators, mostly with a U, the highest optical frequency at Γ, without any longitudinal shift, was typically 1% from the measured one and at worst 35% (17 crystals), and the entropy, which lacks the spins' part, up to 22% too low (4)."}, "notes": ["The force constants are from frozen waves at 12 distinct wavevectors, on a superlattice that is at least 10 Å across.", "In its magnetic state the force constants repeat in a cell 2 times the primitive one, in which modes are counted.", "The modes are counted in a larger cell than the crystal's primitive one, and each wave holds several of the crystal's own. So Γ, the zone's boundary and a wave that doubles the cell are here the larger cell's, and no frequency counts as the crystal's value at one of those.", "The sums over the modes are given whether or not the crystal survives to each temperature, and leave out anharmonicity, thermal expansion and the spins' part.", "An instability between the calculated wavevectors could be missed, as could a weak one to a uniform strain.", "The Debye temperature is that of a Debye spectrum with the same mean frequency, and can lie far from the usual one, which rests on the sound waves.", "Wavevectors q are in the reciprocal axes of the conventional cell.", "The remaining notes are on the crystal's structure and ground state.", "Without a U, the gap in r²SCAN+rVV10 of a compound with moments on an open d shell can be several times too narrow.", "r²SCAN+rVV10 can choose the wrong magnetic order, or give one to a crystal that really has none."], "caution": "Some of these results are doubtful; see the notes after them.", "structure": {"cell": {"a": 3.165, "c": 12.323}, "sites": [["Cr", "1a", 0, 0, 0], ["Cr", "1a", 0, 0, 0.4839], ["Se", "1b", "1/3", "2/3", 0.6163], ["S", "1b", "1/3", "2/3", 0.3693], ["S", "1c", "2/3", "1/3", 0.117], ["S", "1c", "2/3", "1/3", 0.883]], "relaxed_in": "r²SCAN+rVV10", "starting_structure": "a calculated one from the Open Quantum Materials Database"}, "values": {"has_imaginary_modes": false, "highest_frequency_cm-1": 445, "dispersion_in_the_larger_cell_cm-1": {"(ζ, 0, 0)": {"ζ = 0": [0, 0, 0, 26, 27, 52, 133, 144, 171, 171, 173, 179, 182, 213, 228, 233, 239, 241, 251, 262, 270, 295, 309, 339, 349, 353, 354, 362, 365, 367, 373, 390, 393, 411, 425, 445], "ζ = 1/4*": [77, 93, 95, 118, 131, 142, 147, 162, 164, 171, 191, 194, 207, 218, 225, 235, 248, 249, 256, 276, 285, 293, 295, 326, 340, 348, 355, 355, 359, 362, 369, 375, 394, 399, 401, 406], "ζ = 1/2": [129, 129, 147, 147, 167, 167, 171, 171, 179, 179, 212, 212, 223, 223, 232, 232, 258, 258, 263, 263, 292, 292, 307, 307, 339, 339, 355, 355, 355, 355, 365, 365, 378, 378, 400, 400]}, "(ζ, ζ, 0)": {"ζ = 0": [0, 0, 0, 26, 27, 52, 133, 144, 171, 171, 173, 179, 182, 213, 228, 233, 239, 241, 251, 262, 270, 295, 309, 339, 349, 353, 354, 362, 365, 367, 373, 390, 393, 411, 425, 445], "ζ = 1/3*": [91, 108, 110, 140, 142, 149, 155, 161, 175, 188, 200, 202, 217, 221, 233, 239, 248, 256, 258, 278, 280, 287, 297, 325, 334, 339, 342, 355, 356, 360, 367, 370, 391, 393, 395, 401], "ζ = 1/2": [129, 129, 147, 147, 167, 167, 171, 171, 179, 179, 212, 212, 223, 223, 232, 232, 258, 258, 263, 263, 292, 292, 307, 307, 339, 339, 355, 355, 355, 355, 365, 365, 378, 378, 400, 400]}, "(0, 0, ζ)": {"ζ = 0": [0, 0, 0, 26, 27, 52, 133, 144, 171, 171, 173, 179, 182, 213, 228, 233, 239, 241, 251, 262, 270, 295, 309, 339, 349, 353, 354, 362, 365, 367, 373, 390, 393, 411, 425, 445], "ζ = 1/4*": [10, 10, 19, 24, 25, 48, 133, 144, 170, 171, 174, 179, 182, 213, 228, 233, 239, 241, 252, 262, 270, 295, 309, 339, 349, 354, 354, 361, 365, 367, 373, 390, 392, 411, 425, 445], "ζ = 1/2": [16, 16, 21, 21, 33, 39, 133, 145, 169, 171, 174, 179, 182, 213, 228, 232, 239, 241, 252, 262, 270, 295, 309, 339, 349, 354, 354, 361, 365, 367, 373, 390, 392, 410, 425, 445]}}, "density_of_states": {"bin_width_cm-1": 25, "percent_of_modes": [0, 1, 2, 3, 4, 8, 8, 5, 8, 7, 9, 7, 3, 6, 15, 8, 4, 1]}, "mean_frequency_cm-1": 257, "mean_frequency_by_element_cm-1": {"Cr": 271, "Se": 165, "S": 278}, "debye_temperature_of_the_mean_frequency_K": 493, "widest_gap_cm-1": 0, "zero_point_energy_meV_per_atom": 47.8, "vibrational_free_energy_meV_per_atom": {"50 K": 48, "100 K": 46, "200 K": 34, "298 K": 14, "600 K": -89, "1000 K": -283}, "vibrational_entropy_J_per_K_mol_atoms": {"50 K": 1.5, "100 K": 5.8, "200 K": 15.9, "298 K": 24.0, "600 K": 40.1, "1000 K": 52.6}, "isochoric_heat_capacity_J_per_K_mol_atoms": {"50 K": 3.2, "100 K": 10.1, "200 K": 18.6, "298 K": 21.7, "600 K": 24.1, "1000 K": 24.6}, "isochoric_specific_heat_at_298_K_J_per_g_K": 0.466, "mean_on_site_force_constant_N_per_m": {"Cr": 261, "Se": 146, "S": 161}, "rms_displacement_along_one_axis_at_298_K_Å": {"Cr": 0.081, "Se": 0.088, "S": 0.088}, "rms_displacement_along_one_axis_at_0_K_Å": {"Cr": 0.04, "Se": 0.04, "S": 0.048}, "rms_displacement_by_axis_at_298_K_Å": {"Cr": {"c": 0.096, "perpendicular to c": 0.073}, "Se": {"c": 0.097, "perpendicular to c": 0.084}, "S": {"c": 0.096, "perpendicular to c": 0.084}}}, "ground_state": {"method": "r²SCAN+rVV10", "program": "dft", "energy_above_hull_meV_per_atom": 227, "magnetic_order": "antiferromagnetic"}, "notes_on_the_results": {"notes": ["No Born charges could be had, so the LO–TO splitting is left out near Γ, and the top of each band of modes may be too low. So may the highest frequency, and any gap between the bands may be too wide or not be real.", "At Γ the optical modes are at 26, 27, 52, 133, 144, 171, 171, 173, 179, 182, 213, 228, 233, 239, 241, 251, 262, 270, 295, 309, 339, 349, 353, 354, 361, 365, 367, 373, 390, 393, 411, 425 and 445 cm⁻¹.", "On the zone's boundary, where a wave doubles the cell, the lowest mode at each point is 16 cm⁻¹ at q = (0, 0, 1/2), 75 cm⁻¹ at q = (1/4, 0, 0), 77 cm⁻¹ at q = (0, 1/4, 1/2), 129 cm⁻¹ at q = (1/2, 0, 0), 129 cm⁻¹ at q = (1/2, 0, 1/2), 130 cm⁻¹ at q = (1/4, 1/4, 0) and 130 cm⁻¹ at q = (1/4, 1/4, 1/2). The softest has 39% of its kinetic energy on Se, 34% on Cr and 27% on S, and moves the atoms mostly perpendicular to c.", "The spectrum has no gap wider than 6 cm⁻¹.", "The displacements are rough, since they rest on long waves that slide layers, chains or molecules past one another.", "The forces are those of its calculated antiferromagnetic order at 0 K.", "The dispersion's lines are in the reciprocal axes of the conventional cell, and run from Γ up to the wave that doubles the cell in which modes are counted, so each point also has the modes that are folded onto it. A point with * is interpolated, which is least sure for the lowest branches, and can make a real mode imaginary. The moments make some equivalent directions unlike. Each line is only one of those, and its indices don't say which. Without the LO–TO splitting, its longitudinal modes may be too low at ζ = 0, and any interpolated point is less sure.", "The remaining notes are on the crystal's structure and ground state.", "A non-collinear magnetic order, of which none was calculated, is likely to be lower.", "In its magnetic order, a distortion strains the crystal by up to 0.5%, which is averaged out in the structure that is given."]}, "run_times": {"this_property": ["r²SCAN+rVV10 single point, 238 runs (spin-polarised): from 33 s (24 atoms, 128 k-points) to 5.5 min (48 atoms, 64 k-points) on 16 vCPUs, summing to 7.6 h.", "PBEsol+U single point, 14 runs (24 atoms, spin-polarised): from 14 s (12 k-points, light settings) to 71 s (24 k-points) on 4 vCPUs, summing to 8.7 min.", "PBEsol+U single point (24 atoms, 96 k-points, spin-polarised): 24 s on 16 vCPUs (AMD EPYC).", "PBEsol+U search for the lowest filling of the orbitals, 2 runs (24 atoms, 8 k-points, spin-polarised, light settings): 22 to 40 s each on 4 vCPUs (AMD EPYC).", "PBEsol+U relaxation, 2 runs (24 atoms, spin-polarised): 32 s (80 k-points, 3 steps) and 59 s (48 k-points, 9 steps) on 16 vCPUs (AMD EPYC).", "PBEsol+U single point with band energies, 3 runs (24 atoms, 80 k-points, spin-polarised): from 22 s (bands at 40 k-points) to 79 s (bands at 115 k-points) on 16 vCPUs (AMD EPYC), summing to 2.5 min.", "phonopy, phonon spectrum and thermal properties from given force constants (12 atoms): 2 s on 4 vCPUs (AMD EPYC).", "phonopy, phonon density of states from given force constants (12 atoms): 2 s on 4 vCPUs (AMD EPYC).", "phonopy, phonon dispersion from given force constants (12 atoms): 2 s on 4 vCPUs (AMD EPYC).", "Together these used 124 vCPU-hours."]}}